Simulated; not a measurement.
{"formula": "Na2MgHfSe4", "space_group": "P2/m", "property": "Bader charges", "method": {"name": "r²SCAN, with Bader's analysis of the density", "program": "our DFT code", "known_error": "In our tests on over 100 crystals, our DFT code's and VASP's mean charges of an element differed by 0.01 e in the median, and by about 0.3 e at most, in perchlorates, where our DFT code's match a calculation with all the electrons."}, "notes": ["Sites are numbered by element in the order of the structure's list, and are given only where an element's atoms differ by 0.05 e or more.", "A Bader charge is not an oxidation state: in a salt it's usually smaller, and in an alloy it also counts how the atoms share the space.", "Our own script averages the atoms' charges, and gives any maximum of the density on a bond between two like atoms of a non-metal or metalloid to those atoms.", "The values leave out spin–orbit coupling.", "The remaining notes are on the crystal's structure and ground state.", "The gap in r²SCAN is typically 20 to 30% too narrow, by our tests.", "With spin–orbit coupling a gap in r²SCAN is usually too narrow, so it needn't be nearer the real one than the gap without."], "values": {"mean_charges_e": {"Na": 0.86, "Mg": 1.69, "Hf": 2.15, "Se": -1.39}, "charges_of_unlike_sites_e": {"Se1": -1.44, "Se2": -1.34}, "mean_basin_volumes_Å3": {"Na": 9.4, "Mg": 6.1, "Hf": 13.3, "Se": 36.2}}, "structure": {"cell": {"a": 6.803, "b": 3.915, "c": 7.227, "beta": 108.13}, "sites": [["Na", "1a", 0, 0, 0], ["Na", "1e", 0.5, 0.5, 0], ["Mg", "1f", 0, 0.5, 0.5], ["Hf", "1g", 0.5, 0, 0.5], ["Se", "2m", 0.2457, 0, 0.7159], ["Se", "2n", 0.2671, 0.5, 0.279]], "relaxed_in": "r²SCAN", "starting_structure": "a calculated one from the Alexandria database"}, "ground_state": {"method": "r²SCAN", "program": "our DFT code", "energy_above_hull_meV_per_atom": 10, "magnetic_order": "none"}, "run_times": {"this_property": ["Our DFT code, r²SCAN single point with Bader charges (8 atoms, 200 k-points): 25 s on 4 vCPUs (Intel Xeon)."]}}